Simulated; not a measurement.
{"formula": "SrPt2Al4", "space_group": "Pnma", "property": "Bader charges", "method": {"name": "r²SCAN, with Bader's analysis of the density", "program": "our DFT code", "known_error": "In our tests on over 100 crystals, our DFT code's and VASP's mean charges of an element differed by 0.01 e in the median, and by about 0.3 e at most, in perchlorates, where our DFT code's match a calculation with all the electrons."}, "notes": ["Sites are numbered by element in the order of the structure's list, and are given only where an element's atoms differ by 0.05 e or more.", "A Bader charge is not an oxidation state: in a salt it's usually smaller, and in an alloy it also counts how the atoms share the space.", "Our own script averages the atoms' charges, and gives any maximum of the density on a bond between two like atoms of a non-metal or metalloid to those atoms.", "Electrons between the atoms, as in an electride, count as an atom's unless the density has a maximum there.", "The values leave out spin–orbit coupling."], "caution": "The crystal's structure or ground state is in some doubt; see the notes after the results.", "structure": {"cell": {"a": 17.386, "b": 4.358, "c": 6.743}, "sites": [["Sr", "4c", 0.1387, 0.25, 0.0165], ["Pt", "4c", 0.2157, 0.25, 0.5307], ["Pt", "4c", 0.4644, 0.25, 0.7543], ["Al", "4c", 0.0709, 0.25, 0.4881], ["Al", "4c", 0.3045, 0.25, 0.2271], ["Al", "4c", 0.3142, 0.25, 0.8314], ["Al", "4c", 0.4663, 0.25, 0.3333]], "relaxed_in": "r²SCAN", "starting_structure": "a calculated one from the Alexandria database"}, "values": {"mean_charges_e": {"Sr": 1.26, "Pt": -3.58, "Al": 1.48}, "charges_of_unlike_sites_e": {"Pt1": -3.82, "Pt2": -3.35, "Al1": 1.77, "Al2": 1.34, "Al3": 1.7, "Al4": 1.09}, "mean_basin_volumes_Å3": {"Sr": 16.6, "Pt": 35.6, "Al": 10.0}}, "ground_state": {"method": "r²SCAN", "program": "our DFT code", "energy_above_hull_meV_per_atom": 106, "magnetic_order": "none"}, "notes_on_the_results": {"notes": ["The remaining notes are on the crystal's structure and ground state.", "Started from a learned potential's guess instead, DFT relaxes the crystal into another form, with space group Pnma and 19.15 Å³ per atom, which is 87 meV per atom lower, and which the energy above the hull doesn't count."]}, "run_times": {"this_property": ["Our DFT code, r²SCAN single point with Bader charges (28 atoms, 160 k-points): 15 s on 16 vCPUs (AMD EPYC)."]}}